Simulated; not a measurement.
{"formula": "Gd2PCl2", "space_group": "P-3m1", "property": "Mössbauer parameters", "of": {"nucleus": "155Gd"}, "method": {"name": "r²SCAN+rVV10", "program": "dft", "known_error": "In our tests its isomer shifts missed 17 measured ones by 0.02 mm/s on average, of a range of 0.7."}, "notes": ["The parameters are for atoms at rest. Velocities are for the γ ray of 86.5 keV. The coupling is eQVzz, for the ground level's tabulated quadrupole moment Q of +1270 mb (Stone, IAEA, INDC(NDS)-0833, 2021).", "The isomer shift is against a source in SmPd₃, from the density at the nucleus by a straight line that is fitted to the measured shifts of 17 sites. Thirteen of those sites are in closely related silicides, and none is in an oxide. In our tests on three metals, Vzz was 0.4 to 1.6 times the measured one.", "Spin–orbit coupling is left out, which can move the gradients at and beside Gd. In our tests it moved some heavy elements' by next to nothing, and Bi's in Bi₂Se₃ by over half.", "The gradients are those of the magnetic state, whose order, uneven filling of the orbitals or slight distortion can give a site a gradient or an asymmetry that the structure's symmetry forbids.", "The remaining notes are on the crystal's structure and ground state.", "Without a U, r²SCAN+rVV10 can turn an insulating oxide or halide with moments into a metal."], "caution": "The crystal's structure or ground state is in some doubt; see the notes after the results.", "structure": {"cell": {"a": 3.978, "c": 9.257}, "sites": [["Gd", "2d", "1/3", "2/3", 0.169], ["P", "1a", 0, 0, 0], ["Cl", "2d", "1/3", "2/3", 0.6547]], "relaxed_in": "r²SCAN+rVV10", "starting_structure": "a calculated one from the Alexandria database"}, "values": {"sites": {"Gd": {"isomer_shift_mm_per_s": 0.59, "quadrupole_coupling_mm_per_s": 0.85, "Vzz_1e21_V_per_m2": 1.93, "asymmetry": 0.22, "Vzz_axis": "along c"}}}, "ground_state": {"method": "r²SCAN+rVV10", "program": "dft", "energy_above_hull_meV_per_atom": 0, "magnetic_order": "antiferromagnetic"}, "notes_on_the_results": {"notes": ["No hyperfine field is given, since in our tests at Eu and Gd its contact part was 3 to 8 times the whole measured field.", "The remaining notes are on the crystal's structure and ground state.", "r²SCAN+rVV10 can choose the wrong magnetic order in a metal."]}, "run_times": {"this_property": ["r²SCAN+rVV10 single point with electric field gradients, 2 runs (10 atoms, spin-polarised): 94 s (768 k-points) and 2.0 min (1,620 k-points) on 16 vCPUs (Intel Xeon)."]}}